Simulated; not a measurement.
{"formula": "MgRhPtSn", "space_group": "I-4m2", "property": "Bader charges", "method": {"name": "r²SCAN, with Bader's analysis of the density", "program": "our DFT code", "known_error": "In our tests on over 100 crystals, our DFT code's and VASP's mean charges of an element differed by 0.01 e in the median, and by about 0.3 e at most, in perchlorates, where our DFT code's match a calculation with all the electrons."}, "notes": ["A Bader charge is not an oxidation state: in a salt it's usually smaller, and in an alloy it also counts how the atoms share the space.", "Our own script averages the atoms' charges, and gives any maximum of the density on a bond between two like atoms of a non-metal or metalloid to those atoms.", "Electrons between the atoms, as in an electride, count as an atom's unless the density has a maximum there.", "The values leave out spin–orbit coupling."], "structure": {"cell": {"a": 4.223, "c": 7.225}, "sites": [["Mg", "2a", 0, 0, 0], ["Rh", "2c", 0, 0.5, 0.25], ["Pt", "2d", 0, 0.5, 0.75], ["Sn", "2b", 0, 0, 0.5]], "relaxed_in": "r²SCAN", "starting_structure": "a calculated one from the Alexandria database"}, "values": {"mean_charges_e": {"Mg": 1.63, "Rh": -0.86, "Pt": -1.37, "Sn": 0.61}, "mean_basin_volumes_Å3": {"Mg": 5.2, "Rh": 19.7, "Pt": 22.9, "Sn": 16.7}}, "ground_state": {"method": "r²SCAN", "program": "our DFT code", "energy_above_hull_meV_per_atom": 59, "magnetic_order": "none"}, "run_times": {"this_property": ["Our DFT code, r²SCAN single point with Bader charges (4 atoms, 3,456 k-points): 29 s on 4 vCPUs (AMD EPYC)."]}}